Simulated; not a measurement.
{"material": "amorphous Ta₇₀Ge₁₆Pb₉Ti₅ oxide", "family": "optical oxide films and glasses", "design": {"base": "Ta", "second": "Pb", "second_percent": 9, "third": "Ti", "third_percent": 5, "fourth": "Ge", "fourth_percent": 16}, "nominal_atomic_percent": {"Ge": 4.91, "O": 69.33, "Pb": 2.76, "Ta": 21.47, "Ti": 1.53}, "method": "One cell of this glass, which learned potentials quenched from the melt and DFT then relaxed. One cell's values scatter about the glass's. Springs kept the hot anions from pairing. So fast a quench leaves more disorder than a real glass has, and the composition may really crystallise or unmix. VASP then calculated the cells in r²SCAN+rVV10 at one k-point, without spin. A cell counts as relaxed if no force is over 0.15 eV/Å. A learned potential proposes how the ions follow a strain or a field, and directions in which it slides are pinned. That can leave one cell's modulus a fifth too high. The moduli are Voigt's averages, an upper bound. Neighbours are counted within 1.32 times the cation's usual distance to its three nearest anions, and their means are over the cations. The mean bond length averages each kind of bond's median. The formation energy is from the elements' crystals and molecules, whose runs had their own cutoff and k-meshes, with no correction. The electrons' responses are plain r²SCAN's. The spectrum is of independent electrons on a finer mesh, with the empty bands raised by HSE06's shift. Tauc's line is fitted where α is 30,000 to 200,000 per cm, and no gap is given where it ends well below the cells' lowest transitions. The index is at 633 nm, from ε∞ in a finite field, with that spectrum's dispersion.", "check_against_measurements": {"summary": "Against measurements on dense films and bulk glasses of oxides and oxynitrides, this method's mean error, and its root-mean-square error in a change, were: density 1% low and 5% (45 cases); Young's modulus 18% low and 21% (29 cases); index 1% high and 3% (34 cases); dielectric constant κ 3% low and 37% (76 cases); Tauc gap 13% low and 23% (31 cases, and 1 with no value). Over amorphous materials of all sorts, they were 1% high and 2% for 50 bond lengths, and 1% high and 13% for 53 coordination numbers. No formation energy or thermal conductivity was compared.", "properties": {"density": {"bar": "met", "least_change_taken_as_resolved": "12%"}, "Young's modulus": {"bar": "missed, with an error in a change of 21% (23% among films), against a bar of 11% and 64% for predicting no change", "least_change_taken_as_resolved": "26%"}, "refractive index": {"bar": "missed, with an error in a change of 4.1% among films, against a bar of 3.5% and 19% for predicting no change", "least_change_taken_as_resolved": "7%"}, "dielectric constant κ": {"bar": "missed, with an error in a change of 37% (45% among films), against a bar of 15% and 90% for predicting no change", "least_change_taken_as_resolved": "57%"}, "Tauc gap": {"bar": "missed, with an error in a change of 23%, against a bar of 9% and 39% for predicting no change", "least_change_taken_as_resolved": "26%"}, "mean bond length": {"bar": "missed, with an error in a change of 2.7% among films, against a bar of 2% and 22% for predicting no change", "least_change_taken_as_resolved": "4%"}, "mean coordination number": {"bar": "missed, with an error in a change of 13% (15% among films), against a bar of 10% and 69% for predicting no change", "least_change_taken_as_resolved": "17%"}}}, "atoms_in_the_cell": {"Ge": 5, "O": 72, "Pb": 3, "Ta": 22, "Ti": 2}, "density_g_per_cm3": 6.846, "youngs_modulus_gpa": 90.628, "mean_coordination": 5.5, "mean_bond_length_angstrom": 2.009, "formation_energy_ev_per_atom": -2.782, "bulk_modulus_gpa": 71.281, "shear_modulus_gpa": 35.179, "failures": [], "structure_from_the_learned_potential": {"cubic_cell_side_angstrom": 11.517, "positions_angstrom": {"Ge": [[6.794, 6.857, 8.59], [9.862, 6.7, 4.068], [3.532, 0.072, 5.912], [1.979, 2.809, 5.965], [2.549, 7.373, 6.912]], "O": [[1.453, 10.714, 11.213], [2.74, 11.281, 7.417], [9.745, 5.232, 2.799], [10.77, 2.699, 2.454], [9.12, 3.086, 4.688], [5.077, 4.111, 9.552], [0.21, 7.043, 9.544], [9.233, 3.764, 0.478], [7.373, 5.212, 8.311], [5.43, 6.874, 9.637], [2.706, 10.859, 4.514], [8.799, 7.015, 0.897], [6.099, 0.078, 0.445], [6.349, 2.994, 6.869], [11.287, 7.357, 3.208], [2.504, 6.905, 5.207], [4.879, 11.488, 2.817], [1.136, 10.214, 2.421], [2.113, 3.834, 9.94], [1.903, 1.255, 9.949], [0.464, 10.708, 8.6], [2.468, 0.887, 1.567], [8.444, 1.312, 1.509], [2.188, 9.039, 9.393], [6.527, 9.843, 9.346], [6.008, 1.551, 9.151], [4.128, 11.056, 9.915], [8.177, 0.124, 10.073], [7.408, 9.595, 5.713], [8.379, 1.391, 6.747], [3.967, 8.404, 7.052], [10.455, 9.467, 10.43], [7.637, 10.41, 2.618], [1.454, 2.466, 7.563], [6.918, 5.228, 11.275], [6.326, 8.266, 2.151], [0.743, 5.482, 0.243], [0.026, 2.435, 11.163], [8.468, 7.575, 3.461], [2.569, 6.732, 2.424], [9.895, 7.86, 5.531], [3.526, 3.687, 3.422], [4.602, 5.916, 3.542], [3.611, 9.202, 2.027], [11.423, 4.489, 8.916], [10.101, 8.559, 7.893], [10.685, 1.534, 8.71], [8.862, 10.595, 7.998], [4.595, 4.25, 0.965], [6.509, 7.541, 7.016], [0.965, 4.952, 3.276], [8.289, 2.751, 9.142], [10.275, 10.587, 5.422], [10.419, 5.388, 5.199], [7.102, 1.013, 4.174], [0.748, 8.115, 0.754], [7.971, 9.353, 0.052], [10.003, 9.441, 1.883], [1.059, 8.324, 7.072], [2.533, 4.436, 5.757], [2.328, 6.122, 8.107], [5.021, 8.414, 4.424], [8.171, 7.711, 9.283], [0.502, 2.807, 4.987], [6.278, 3.606, 4.464], [5.939, 2.314, 2.136], [4.832, 6.855, 0.854], [11.063, 0.357, 0.865], [5.077, 10.841, 6.107], [3.337, 1.766, 5.557], [3.172, 6.232, 10.657], [6.909, 5.053, 2.381]], "Pb": [[10.01, 6.017, 7.668], [4.153, 8.504, 10.657], [0.56, 9.22, 4.684]], "Ta": [[0.635, 2.792, 9.251], [5.575, 8.953, 6.054], [0.834, 6.535, 1.768], [8.941, 1.045, 8.498], [8.181, 8.684, 1.929], [7.477, 2.394, 5.299], [4.641, 7.625, 2.55], [9.178, 9.493, 6.319], [5.995, 11.479, 10.116], [3.144, 10.955, 2.634], [2.733, 5.305, 4.06], [5.0, 5.328, 11.054], [10.756, 3.819, 3.987], [0.215, 8.824, 8.831], [5.351, 3.917, 2.808], [8.273, 5.261, 1.149], [6.832, 0.546, 2.224], [6.58, 3.413, 8.626], [2.267, 10.99, 9.211], [0.007, 9.906, 0.953], [1.578, 5.642, 9.861], [8.56, 9.512, 9.841]], "Ti": [[9.979, 2.153, 0.953], [1.21, 0.988, 0.216]]}}, "structure_relaxed_by_dft": {"cubic_cell_side_angstrom": 11.465, "positions_angstrom": {"Ge": [[6.742, 6.819, 8.556], [9.816, 6.67, 4.071], [3.529, 0.09, 5.892], [1.987, 2.804, 5.924], [2.516, 7.353, 6.894]], "O": [[1.515, 10.675, 11.181], [2.681, 11.221, 7.357], [9.769, 5.221, 2.726], [10.734, 2.659, 2.404], [9.065, 3.066, 4.613], [4.994, 4.067, 9.486], [0.155, 7.008, 9.524], [9.21, 3.736, 0.417], [7.306, 5.183, 8.215], [5.361, 6.833, 9.583], [2.711, 10.811, 4.494], [8.788, 6.979, 0.854], [6.054, 0.023, 0.449], [6.285, 2.935, 6.839], [11.25, 7.352, 3.239], [2.465, 6.906, 5.186], [4.864, 11.421, 2.802], [1.138, 10.201, 2.407], [2.123, 3.825, 9.924], [1.928, 1.263, 9.911], [0.445, 10.684, 8.591], [2.475, 0.952, 1.588], [8.39, 1.298, 1.476], [2.166, 8.985, 9.366], [6.552, 9.748, 9.257], [6.016, 1.52, 9.122], [4.144, 10.981, 9.8], [8.161, 0.108, 10.058], [7.368, 9.593, 5.641], [8.387, 1.422, 6.719], [3.935, 8.395, 7.025], [10.453, 9.438, 10.447], [7.631, 10.356, 2.616], [1.463, 2.435, 7.521], [6.88, 5.173, 11.18], [6.292, 8.247, 2.119], [0.693, 5.435, 0.241], [0.051, 2.435, 11.118], [8.431, 7.531, 3.434], [2.543, 6.704, 2.429], [9.781, 7.771, 5.595], [3.505, 3.661, 3.431], [4.593, 5.892, 3.535], [3.586, 9.17, 1.967], [11.384, 4.478, 8.874], [9.971, 8.582, 7.963], [10.644, 1.533, 8.713], [8.786, 10.587, 7.95], [4.553, 4.202, 0.959], [6.517, 7.56, 6.998], [0.961, 4.915, 3.26], [8.248, 2.783, 9.134], [10.235, 10.517, 5.369], [10.366, 5.336, 5.168], [7.04, 0.978, 4.167], [0.762, 8.062, 0.768], [7.969, 9.302, 0.026], [9.981, 9.391, 1.892], [0.993, 8.276, 7.06], [2.518, 4.446, 5.758], [2.32, 6.111, 8.102], [4.963, 8.405, 4.395], [8.134, 7.596, 9.302], [0.512, 2.769, 4.947], [6.249, 3.604, 4.454], [5.924, 2.301, 2.128], [4.823, 6.8, 0.856], [11.017, 0.346, 0.817], [5.086, 10.835, 6.126], [3.369, 1.785, 5.529], [3.132, 6.211, 10.652], [6.909, 5.025, 2.351]], "Pb": [[9.939, 6.007, 7.629], [4.12, 8.477, 10.666], [0.598, 9.225, 4.624]], "Ta": [[0.656, 2.782, 9.209], [5.546, 8.946, 6.029], [0.79, 6.47, 1.786], [8.89, 1.08, 8.492], [8.15, 8.648, 1.889], [7.439, 2.369, 5.273], [4.609, 7.607, 2.541], [9.118, 9.463, 6.29], [6.018, 11.386, 10.066], [3.112, 10.918, 2.608], [2.726, 5.295, 4.046], [4.948, 5.288, 10.995], [10.715, 3.78, 3.933], [0.222, 8.792, 8.824], [5.332, 3.91, 2.798], [8.26, 5.224, 1.099], [6.781, 0.523, 2.224], [6.52, 3.398, 8.587], [2.267, 10.951, 9.174], [0.002, 9.847, 0.91], [1.535, 5.622, 9.844], [8.559, 9.43, 9.735]], "Ti": [[9.924, 2.107, 0.91], [1.237, 1.011, 0.228]]}}, "run_times": ["melt and quench on the learned potential PET-MAD-S 1.6 (with VASP's single points, to correct its pressure), 6 runs (101 to 104 atoms): 8,458 to 15,700 s each on 4 vCPUs (AMD EPYC, Intel Xeon).", "r²SCAN+rVV10 relaxation in VASP, 6 runs (101 to 104 atoms): 1,660 to 5,478 s each on 16 vCPUs (AMD EPYC, Intel Xeon).", "r²SCAN response to a field in VASP, 4 runs (101 to 104 atoms): 1,625 to 3,598 s each on 16 vCPUs (AMD EPYC, Intel Xeon).", "r²SCAN+rVV10 force constants in VASP, 4 runs (101 to 104 atoms): 1,223 to 2,710 s each on 16 vCPUs (AMD EPYC).", "r²SCAN+rVV10 elastic constants in VASP, 5 runs (101 to 104 atoms): 1,938 to 4,095 s each on 16 vCPUs (AMD EPYC, Intel Xeon).", "HSE06 levels in VASP, 4 runs (101 to 104 atoms): 320 to 483 s each on 16 vCPUs (AMD EPYC, Intel Xeon).", "r²SCAN optical spectrum in VASP, 4 runs (101 to 104 atoms): 911 to 1,102 s each on 16 vCPUs (AMD EPYC).", "r²SCAN response to a field in VASP (again, by damped steps, as the Born charges had missed their sum rule), 2 runs (101 to 104 atoms): 5,296 to 5,892 s each on 16 vCPUs (AMD EPYC).", "r²SCAN+rVV10 elastic constants in VASP, with no result: 2,485 s on 16 vCPUs (AMD EPYC)."]}